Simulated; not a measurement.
{"formula": "CuGa5S8", "space_group": "P-42m", "property": "Pockels effect", "method": {"name": "r²SCAN perturbation theory for χ⁽²⁾, the Raman tensors, the Born charges and the vibrations at Γ, in a clamped cell at 0 K and at low optical frequency", "program": "The DFT code, with our own scripts for combining those by Veithen, Gonze and Ghosez's formula", "known_error": "In our tests on three crystals whose gaps in r²SCAN are under 1.5 eV, CdSe's r was 0.9 times the measured one, GaAs's 1.4 times, and CuCl's had the wrong sign."}, "notes": ["r is in Voigt's notation, with x, y and z along a, b and c. Symmetry gives the entries that aren't listed, and all change sign in the inverted crystal.", "Each largest value is over all polarisations of the light and directions of the field. The field's sense, which isn't given, is the one that makes r positive, and its parts' signs follow that.", "A field E changes the refractive index n by −n³rE/2.", "Copper's filled 3d levels lie too high in r²SCAN, which often makes the gap far too narrow, so the electrons' response may be several times too large.", "The remaining notes are on the crystal's structure and ground state.", "r²SCAN puts Cu's and Ag's filled d levels too high, so such a compound's gap is typically 0.6 to 1.1 eV too narrow, and can close."], "caution": "The crystal's structure or ground state is in some doubt; see the notes after the results.", "structure": {"cell": {"a": 5.2, "c": 10.667}, "sites": [["Cu", "1a", 0, 0, 0], ["Ga", "1b", 0.5, 0.5, 0.5], ["Ga", "4m", 0, 0.5, 0.2459], ["S", "4n", 0.24, 0.24, 0.3822], ["S", "4n", 0.2547, 0.2547, 0.876]], "relaxed_in": "r²SCAN", "starting_structure": "a calculated one, made by putting other elements into a structure from the Materials Project or the Crystallography Open Database and relaxing it with the learned potential PET-OMat"}, "values": {"largest_r_pm_per_V": 2.53, "largest_n3r_pm_per_V": 38.8, "largest_n3r_over_the_permittivity_along_the_field_pm_per_V": 4.04, "of_the_largest_r": {"light_polarised": "at θ = 49° from z and φ = 45° from x", "field": "at θ = 68° from z and φ = 45° from x", "electrons_part_pm_per_V": 1.85, "ions_part_pm_per_V": 0.67, "clamped_permittivity_along_the_field": 9.63, "vibrations_that_give_most": [{"frequency_cm-1": 216, "part_pm_per_V": 0.77, "kinetic_energy": "52% on S, 24% on Cu and 24% on Ga"}, {"frequency_cm-1": 144, "part_pm_per_V": 0.35, "kinetic_energy": "60% on Ga and 39% on S"}, {"frequency_cm-1": 274, "part_pm_per_V": -0.24, "kinetic_energy": "64% on S and 36% on Ga"}]}, "r_pm_per_V": {"r41": 2.37, "r63": 1.65}, "electrons_parts_pm_per_V": {"r41": 1.62, "r63": 1.71}, "ions_parts_pm_per_V": {"r41": 0.74, "r63": -0.05}, "refractive_indices_for_light_polarised": {"across c": 2.459, "along c": 2.523}}, "ground_state": {"method": "r²SCAN", "program": "dft", "energy_above_hull_meV_per_atom": 6, "magnetic_order": "none"}, "notes_on_the_results": {"notes": ["The electrons' response keeps r²SCAN's own gap, which is about 1.4 eV on its k-mesh, though a mesh can miss the band edges. The cell is clamped, as above its acoustic resonances, so the part that a piezoelectric strain adds is left out.", "The product n³r is largest for about the same light and field as r.", "The ratio of n³r to the clamped permittivity along the field is largest for about the same light and field as r.", "The remaining notes are on the crystal's structure and ground state.", "The crystal lies 6 meV per atom above another structure of this formula, one built by analogy with a form of CuIn₅Te₈, in space group C2."]}, "run_times": {"this_property": ["r²SCAN DFPT Raman tensors and χ⁽²⁾ with their ground state (14 atoms, 75 k-points, 196-point k-mesh for the density and further k-points of its own for the field's response): 5.9 min on 16 vCPUs (Intel Xeon).", "r²SCAN DFPT Γ-point phonons, permittivity and Born charges with their ground state (14 atoms, 75 k-points, further k-points of its own for the field's response): 90 s on 16 vCPUs (Intel Xeon).", "Together these used 2.0 vCPU-hours."]}}